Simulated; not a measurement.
{"material": "amorphous SiO₂/largely crystalline HfO₂ with an oxide layer of Rb", "family": "dipole layers between amorphous silica and largely crystalline hafnia", "design": {"dopant": "Rb", "codopant": null, "share": 50}, "added_cations_1e14_per_cm2": {"Rb": 7.26}, "method": "Learned potentials made this structure. NEP89 quenched the two films, and PET-MAD relaxed them, and then, with every mass set to 25 u, melted the middle of the stack at 5000 K, held it at 3200 K for 4.5 ps, cooled it to 1400 K in 9 ps and then to 100 K, and relaxed it. r²SCAN at 500 eV (PAW, Γ point, dipole correction) then relaxed it for up to 12 steps, towards 0.12 eV/Å. Atoms tagged 0 stayed where the potentials put them, and those tagged 2 moved as one body. The undoped stacks' and crystalline oxides' values were calculated beforehand in the DFT code, with the same PAW files. A threshold shift is the vacuum step of a blank, which is the same stack with a layer of HfO₂, less this stack's.", "check_against_measurements": "This method missed its check: for six elements, differences between mean shifts were 0.32 V off, where 0.25 was allowed and predicting no change gives 0.44. That supports a large change's direction, and not its size. The other quantities are unchecked. No measured shift was compared for Rb.", "limits": "There is no silicon channel, gate metal or fixed charge, and the layer was put at the interface by hand. The potentials have no explicit long-range electrostatics. PET-MAD's energies favour large dipoles more than r²SCAN's do, so it probably exaggerates differences between layers. The slab's free faces can set its gap. The melt's height is fixed by an assumed volume for each oxide, which the added thickness mostly repeats.", "note": "This is one small glass. Its step scatters from glass to glass by 0.6 to 1.2 V, depending on the layer, so only the mean of many is a prediction. A state's shares are as the DFT code divides it among the atoms, and another division would give other shares.", "zero_of_the_shifts": "The blank only adds HfO₂ to HfO₂, which should shift nothing, yet its vacuum step lies 0.26 ± 0.05 V from that of the stack with no layer, for an unknown cause. So the zero of these shifts is unsure by about that much, and those from the blank were mostly more negative than the measured ones.", "threshold_shift_of_all_cells_V": {"mean": -2.166, "standard_error": 0.126, "cells": 112, "mean_from_the_stack_with_no_layer": -1.906}, "r2SCAN": {"vacuum_step_hafnia_less_silica_eV": 1.44, "slab_gap_eV": 2.473, "highest_filled_state_shares": {"O": 0.91, "Si": 0.0, "Hf": 0.06, "Rb": 0.03}, "lowest_empty_state_shares": {"O": 0.67, "Si": 0.3, "Hf": 0.0, "Rb": 0.03}, "threshold_shift_V": -3.067, "largest_force_left_eV_per_angstrom": 0.694, "dopants": {"Rb": {"effective_coordination_number": 5.19, "oxygen_bond_angstrom": 2.898, "share_of_its_oxygens_on_Si": 0.57, "share_of_its_oxygens_on_Hf": 0.43}}, "Si_O_Si_bridges": 45, "oxygens_on_one_Si": 5, "O_O_bonds": 0}, "structure_from_the_learned_potentials": {"cell_angstrom": [10.5, 10.5, 30.0], "elements": "O O O Si O Si Si Si O O O O O O Si O Si Si O O O O O O Si O Si O O Si Si Si O Si O O O Si Si O O O O O O O O Si O O O Si O Si O O O O O O Si O Si O Si O Si O Si O Si O O O O O O O Hf O O O O O O Hf Hf Hf O Hf O Hf O O Hf O O O O O O O O O O Hf O O Hf O O O O Hf O Hf Hf O O O O Hf O Hf O O Hf O O O Hf Hf O O Hf Hf Hf Hf O Hf Hf O O Hf Rb O Rb Rb O O Rb O Rb Rb Rb Rb", "tags": "101000111111111001111000110001010101111100111011101011100000001001110000112112112122122211111222121211211222112211112222212112211111212222212221111111111111", "positions_angstrom": [[4.726, 5.803, 10.824], [4.009, 0.845, 6.065], [1.656, 2.664, 12.293], [4.506, 9.771, 6.18], [3.148, 3.468, 6.532], [2.521, 4.906, 7.129], [4.294, 4.674, 9.654], [9.014, 2.992, 9.561], [4.262, 1.791, 13.973], [9.117, 6.187, 14.703], [9.596, 6.677, 12.047], [9.033, 10.28, 13.866], [1.195, 5.189, 11.019], [7.242, 8.307, 12.071], [5.202, 1.452, 12.776], [4.399, 2.02, 8.425], [7.486, 9.611, 6.371], [3.819, 1.886, 10.032], [6.35, 2.644, 12.819], [2.475, 1.047, 10.419], [8.041, 0.304, 11.419], [7.993, 0.663, 6.23], [10.472, 0.589, 6.614], [8.596, 8.468, 5.957], [6.782, 9.84, 11.614], [7.554, 6.243, 10.516], [9.773, 7.464, 6.513], [3.448, 8.718, 5.469], [9.188, 4.302, 8.642], [1.681, 1.003, 11.929], [3.411, 1.947, 7.128], [8.332, 7.461, 11.234], [0.634, 7.739, 5.623], [0.646, 3.78, 11.696], [2.069, 1.305, 7.786], [2.358, 0.021, 12.937], [10.463, 4.43, 13.046], [9.206, 0.63, 12.568], [9.242, 5.459, 13.35], [7.762, 3.118, 10.587], [2.666, 6.396, 6.421], [0.243, 10.16, 9.01], [8.997, 8.518, 10.245], [3.595, 3.465, 10.414], [1.724, 7.078, 12.851], [9.349, 5.873, 6.44], [5.947, 9.688, 10.201], [0.891, 6.698, 11.602], [0.926, 7.79, 10.37], [8.902, 1.745, 8.508], [4.889, 1.446, 11.142], [9.834, 4.478, 7.154], [5.84, 4.718, 9.046], [7.739, 3.145, 12.214], [10.313, 3.035, 10.536], [1.863, 9.152, 7.309], [10.144, 7.732, 8.09], [6.03, 9.548, 5.598], [9.42, 3.087, 6.348], [0.948, 4.583, 7.303], [9.185, 1.55, 6.908], [3.348, 5.159, 8.486], [6.092, 6.096, 9.889], [7.209, 9.273, 7.934], [2.166, 7.961, 6.194], [8.918, 2.248, 12.865], [10.379, 8.616, 9.407], [7.913, 4.674, 12.801], [1.078, 0.036, 7.67], [4.611, 9.432, 7.778], [5.838, 8.989, 8.732], [5.655, 7.423, 9.121], [0.626, 9.41, 18.902], [5.893, 5.86, 18.869], [1.721, 4.274, 24.479], [3.38, 2.5, 18.793], [0.625, 7.746, 20.903], [4.16, 0.765, 24.529], [9.871, 0.72, 18.884], [8.364, 4.293, 20.72], [1.756, 2.527, 22.522], [9.889, 0.737, 16.981], [1.72, 0.774, 24.475], [6.972, 7.768, 24.48], [0.633, 0.785, 20.789], [5.597, 4.268, 23.006], [0.349, 4.271, 23.003], [8.266, 6.017, 24.103], [0.592, 4.244, 20.89], [7.284, 2.52, 20.326], [3.405, 9.698, 18.723], [2.06, 6.033, 20.336], [5.879, 7.77, 20.718], [4.162, 4.267, 24.53], [5.597, 0.766, 23.007], [9.41, 0.77, 24.531], [4.976, 7.847, 16.93], [1.758, 9.519, 22.521], [0.61, 6.0, 18.914], [9.413, 4.269, 24.529], [3.157, 0.783, 20.723], [8.343, 0.77, 20.375], [9.729, 2.522, 22.713], [3.097, 7.785, 20.403], [5.92, 9.69, 18.853], [8.264, 9.517, 24.105], [9.734, 9.522, 22.716], [4.48, 2.517, 22.716], [7.258, 9.493, 20.346], [3.11, 4.239, 20.71], [7.007, 6.019, 22.52], [9.732, 6.019, 22.71], [3.412, 5.866, 18.757], [4.553, 4.246, 19.314], [8.633, 9.304, 18.772], [9.814, 4.296, 19.322], [8.262, 2.519, 24.106], [4.482, 9.516, 22.713], [7.008, 9.513, 22.522], [6.972, 4.271, 24.476], [1.722, 7.768, 24.473], [4.597, 0.791, 19.322], [1.758, 6.016, 22.517], [9.852, 7.73, 19.341], [8.634, 6.032, 18.807], [4.482, 6.017, 22.713], [0.346, 0.772, 23.006], [0.622, 2.619, 18.862], [8.412, 7.734, 20.745], [5.838, 4.253, 20.887], [2.027, 9.531, 20.342], [1.947, 2.485, 20.391], [9.414, 7.767, 24.526], [8.614, 2.73, 18.719], [0.349, 7.768, 23.001], [5.6, 7.766, 23.006], [3.013, 6.016, 24.102], [3.012, 2.518, 24.104], [4.162, 7.766, 24.53], [7.204, 6.043, 20.387], [3.014, 9.515, 24.104], [7.006, 2.517, 22.523], [6.969, 0.768, 24.476], [4.625, 7.803, 18.799], [0.47, 8.767, 14.823], [0.111, 0.572, 11.741], [3.957, 9.641, 15.139], [8.304, 2.39, 15.795], [5.862, 2.518, 18.863], [5.869, 0.792, 20.9], [3.673, 4.485, 13.235], [5.831, 10.387, 12.824], [3.48, 8.695, 11.303], [1.821, 2.181, 16.462], [7.581, 9.524, 16.32], [6.893, 5.988, 16.423]]}, "structure_after_r2SCAN": {"cell_angstrom": [10.5, 10.5, 30.0], "elements": "O O O Si O Si Si Si O O O O O O Si O Si Si O O O O O O Si O Si O O Si Si Si O Si O O O Si Si O O O O O O O O Si O O O Si O Si O O O O O O Si O Si O Si O Si O Si O Si O O O O O O O Hf O O O O O O Hf Hf Hf O Hf O Hf O O Hf O O O O O O O O O O Hf O O Hf O O O O Hf O Hf Hf O O O O Hf O Hf O O Hf O O O Hf Hf O O Hf Hf Hf Hf O Hf Hf O O Hf Rb O Rb Rb O O Rb O Rb Rb Rb Rb", "tags": "101000111111111001111000110001010101111100111011101011100000001001110000112112112122122211111222121211211222112211112222212112211111212222212221111111111111", "positions_angstrom": [[4.658, 5.857, 10.86], [4.009, 0.845, 6.065], [1.713, 2.583, 12.222], [4.506, 9.771, 6.18], [3.148, 3.468, 6.532], [2.521, 4.906, 7.129], [4.229, 4.704, 9.726], [9.063, 2.984, 9.568], [4.307, 1.889, 13.896], [9.243, 6.16, 14.601], [9.669, 6.644, 11.951], [9.052, 9.874, 13.432], [1.25, 5.172, 10.884], [7.238, 8.328, 12.021], [5.283, 1.555, 12.744], [4.399, 2.02, 8.425], [7.486, 9.611, 6.371], [3.892, 1.905, 10.041], [6.546, 2.588, 12.917], [2.645, 0.94, 10.43], [8.079, 0.326, 11.207], [7.993, 0.663, 6.23], [10.472, 0.589, 6.614], [8.596, 8.468, 5.957], [6.827, 9.883, 11.556], [7.523, 6.255, 10.554], [9.773, 7.464, 6.513], [3.448, 8.718, 5.469], [9.188, 4.302, 8.642], [1.763, 0.945, 11.887], [3.411, 1.947, 7.128], [8.357, 7.462, 11.238], [0.634, 7.739, 5.623], [0.786, 3.752, 11.615], [2.069, 1.305, 7.786], [2.381, 0.007, 12.969], [10.65, 4.416, 12.984], [9.306, 0.47, 12.351], [9.426, 5.436, 13.257], [7.833, 3.078, 10.608], [2.666, 6.396, 6.421], [0.243, 10.16, 9.01], [9.034, 8.492, 10.229], [3.509, 3.453, 10.375], [1.791, 6.995, 12.789], [9.349, 5.873, 6.44], [5.92, 9.712, 10.178], [0.971, 6.661, 11.52], [1.01, 7.793, 10.319], [8.902, 1.745, 8.508], [5.059, 1.625, 11.099], [9.834, 4.478, 7.154], [5.794, 4.714, 9.142], [7.921, 3.028, 12.241], [10.398, 3.017, 10.476], [1.863, 9.152, 7.309], [10.144, 7.732, 8.09], [6.03, 9.548, 5.598], [9.42, 3.087, 6.348], [0.948, 4.583, 7.303], [9.185, 1.55, 6.908], [3.348, 5.159, 8.486], [6.048, 6.109, 9.952], [7.209, 9.273, 7.934], [2.166, 7.961, 6.194], [9.083, 2.063, 12.821], [10.419, 8.608, 9.413], [8.135, 4.574, 12.753], [1.078, 0.036, 7.67], [4.611, 9.432, 7.778], [5.838, 8.989, 8.732], [5.655, 7.423, 9.121], [0.908, 8.822, 17.896], [6.121, 5.308, 17.977], [2.023, 3.696, 23.508], [3.64, 1.92, 17.823], [0.926, 7.172, 19.905], [4.462, 0.187, 23.558], [10.179, 0.134, 17.99], [8.669, 3.725, 19.804], [2.058, 1.949, 21.552], [10.162, 0.31, 16.107], [2.022, 0.196, 23.505], [7.275, 7.19, 23.509], [0.943, 0.182, 19.799], [5.9, 3.69, 22.035], [0.652, 3.692, 22.033], [8.568, 5.439, 23.133], [0.908, 3.709, 19.913], [7.558, 1.965, 19.389], [3.67, 9.12, 17.748], [2.313, 5.44, 19.362], [6.173, 7.215, 19.754], [4.465, 3.689, 23.559], [5.9, 0.188, 22.036], [9.713, 0.192, 23.561], [5.105, 7.139, 15.98], [2.06, 8.94, 21.551], [0.876, 5.44, 17.92], [9.716, 3.691, 23.558], [3.446, 0.197, 19.752], [8.625, 0.212, 19.395], [10.031, 1.943, 21.743], [3.395, 7.174, 19.389], [6.184, 9.104, 17.856], [8.566, 8.938, 23.134], [10.036, 8.944, 21.745], [4.783, 1.938, 21.745], [7.533, 8.93, 19.376], [3.411, 3.669, 19.747], [7.31, 5.441, 21.549], [10.034, 5.441, 21.739], [3.646, 5.234, 17.72], [4.814, 3.646, 18.362], [8.903, 8.725, 17.798], [10.083, 3.735, 18.391], [8.565, 1.94, 23.136], [4.785, 8.938, 21.743], [7.311, 8.935, 21.552], [7.274, 3.693, 23.505], [2.024, 7.189, 23.502], [4.855, 0.213, 18.366], [2.061, 5.437, 21.546], [10.11, 7.151, 18.392], [8.883, 5.451, 17.869], [4.785, 5.438, 21.742], [0.649, 0.194, 22.035], [0.874, 2.048, 17.961], [8.702, 7.175, 19.79], [6.141, 3.645, 19.901], [2.303, 8.947, 19.37], [2.234, 1.908, 19.435], [9.716, 7.189, 23.555], [8.858, 2.216, 17.788], [0.652, 7.19, 22.03], [5.903, 7.188, 22.036], [3.316, 5.438, 23.131], [3.315, 1.94, 23.134], [4.465, 7.188, 23.559], [7.495, 5.472, 19.455], [3.316, 8.937, 23.133], [7.308, 1.939, 21.552], [7.272, 0.189, 23.505], [4.911, 7.18, 17.916], [0.538, 8.672, 14.898], [0.224, 0.48, 11.553], [3.968, 9.5, 15.092], [7.771, 1.353, 15.432], [6.139, 1.936, 17.866], [6.167, 0.213, 19.913], [3.216, 5.14, 14.707], [5.892, 10.46, 12.759], [3.581, 8.617, 11.492], [1.832, 2.081, 15.317], [7.561, 8.513, 15.425], [7.144, 5.015, 15.67]]}, "run_times": ["melt and quench of 2 cells with the learned potential PET-MAD, 64 runs (156 atoms): 2,021 to 5,232 s each on 4 vCPUs (AMD EPYC, Intel Xeon).", "r²SCAN relaxation, 121 runs (156 atoms): 140 to 1,164 s each on 16 vCPUs (AMD EPYC, Intel Xeon).", "HSE06 single point, 4 runs (156 atoms): 389 to 1,005 s each on 16 vCPUs (AMD EPYC, Intel Xeon)."]}